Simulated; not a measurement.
{"formula": "Cd2ZnS3", "space_group": "Imm2", "property": "refractive index and optical absorption", "method": {"name": "r²SCAN by independent particles, moved to HSE06's gap, without excitons, local fields, phonons or spin–orbit coupling", "program": "dft", "known_error": "In our tests on 54 crystals with direct gaps over 1.2 eV, it missed the refractive index measured below the gap by 3% on average, while Abbe numbers were about a quarter too high, and absorption near the edge was often only half the measured."}, "notes": ["The onsets share the error of HSE06's gap. In our tests on 150 semiconductors to which it gave 1 to 4 eV, HSE06 missed the measured gap by 0.3 eV on average, and was up to about 1 eV too narrow in ionic ones.", "The remaining notes are on the crystal's structure and ground state.", "The gap in r²SCAN is typically 20 to 30% too narrow, by our tests."], "values": {"refractive_index_at_long_wavelengths": 2.3, "electronic_permittivity": 5.27, "refractive_index_at_589_nm": 2.45, "refractive_index_at_589_nm_by_polarisation": {"along a": 2.44, "along b": 2.46, "along c": 2.45}, "birefringence_at_long_wavelengths": 0.015, "birefringence_at_589_nm": 0.014, "abbe_number": null, "onset_of_direct_absorption_at_1_per_μm_eV": 2.42, "onset_above_band_gap_eV": 0.05, "onset_of_direct_absorption_at_10_per_μm_eV": 3.63, "direct_absorption_at_589_nm_per_μm": 0, "efficiency_of_an_ideal_solar_cell_0.5_μm_thick_by_direct_absorption_percent": 13.7}, "structure": {"cell": {"a": 4.013, "b": 12.117, "c": 5.743}, "sites": [["Cd", "4d", 0, 0.3367, 0], ["Zn", "2a", 0, 0, 0.0012], ["S", "2b", 0, 0.5, 0.7219], ["S", "4d", 0, 0.1578, 0.769]], "relaxed_in": "r²SCAN", "starting_structure": "a calculated one from the Alexandria database"}, "ground_state": {"method": "r²SCAN", "program": "dft", "energy_above_hull_meV_per_atom": 12, "magnetic_order": "none"}, "notes_on_the_results": {"notes": ["Every transition is moved up by 0.60 eV, which makes the least direct gap 2.37 eV, as in HSE06. That is also its band gap.", "The transition across r²SCAN's least direct gap, at Γ, is allowed: its Kane energy 2|p|²/m is 2.9 eV, as a mean over polarisations (8.6 along a, 0.00 along b and 0.00 along c). Another strong transition lies only 0.06 eV higher, and isn't counted.", "The polarisations' onsets lie close together: their spread, from where one reaches 1 per μm to where all do, is 0.07 eV.", "Up to 9 eV, the mean ε₂, smoothed, has peaks of 10 at 6.8 eV and 7.6 at 8.7 eV.", "The mean index rises by 0.1786 from 656 to 486 nm, for an Abbe number of 8.1, which doesn't count, since the crystal absorbs at or near those wavelengths.", "Sunlight (AM1.5G) offers 7.9 mA/cm² above the band gap of 2.37 eV, of which a film 500 nm thick on a mirror, with no reflection at its front, absorbs 7.2. With only the radiative loss of a perfect absorber with that gap, a film's efficiency would be 13.7%."]}, "run_times": {"this_property": ["HSE06 single point (6 atoms, 72 k-points): 18 s on 16 vCPUs (Intel Xeon).", "r²SCAN single point with independent-particle optics, 2 runs (6 atoms, 128 k-points): 7 s (1 k-point for the optics, 11 empty bands) and 51 s (27 empty bands) on 4 vCPUs (AMD EPYC).", "Together these used 8.7 vCPU-minutes."]}}